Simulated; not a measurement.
{"formula": "ScHfRu2", "space_group": "P4/mmm", "property": "electric field gradients and quadrupole couplings", "method": {"name": "r²SCAN", "program": "dft", "known_error": "In our tests on 74 crystals, 83 quadrupole couplings of various elements lay typically 10% from the measured ones, and within 25% four times in five, though small ones can be far off."}, "notes": ["The gradients are for atoms at rest. Vzz is the tensor's principal value of largest size. A coupling is the size of eQVzz/h, for the isotope's tabulated quadrupole moment Q (Stone, IAEA, INDC(NDS)-0833, 2021).", "Spin–orbit coupling is left out, which can move the gradients at and beside Hf. In our tests it moved some heavy elements' by next to nothing, and Bi's in Bi₂Se₃ by over half."], "caution": "Some of these results are doubtful; see the notes after them.", "values": {"sites": {"Sc": {"Vzz_1e21_V_per_m2": -0.16, "asymmetry": 0.0, "Vzz_axis": "along c", "isotope": "45Sc", "quadrupole_coupling_size_MHz": 0.829, "highest_NQR_line_MHz": 0.178}, "Hf": {"Vzz_1e21_V_per_m2": 2.27, "asymmetry": 0.0, "isotope": "177Hf", "quadrupole_coupling_size_MHz": 185, "highest_NQR_line_MHz": 39.6}, "Ru": {"Vzz_1e21_V_per_m2": -0.11, "asymmetry": 0.0, "isotope": "101Ru", "quadrupole_coupling_size_MHz": 1.18, "highest_NQR_line_MHz": 0.355}}}, "structure": {"cell": {"a": 3.212, "c": 6.42}, "sites": [["Sc", "1a", 0, 0, 0], ["Hf", "1b", 0, 0, 0.5], ["Ru", "2h", 0.5, 0.5, 0.2546]], "relaxed_in": "r²SCAN", "starting_structure": "a calculated one from the Open Quantum Materials Database"}, "ground_state": {"method": "r²SCAN", "program": "dft", "energy_above_hull_meV_per_atom": 0, "magnetic_order": "none"}, "notes_on_the_results": {"notes": ["At Sc, a coarser mesh of k-points changes the gradient by 14%.", "At Hf and Ru, a coarser mesh of k-points may change the gradient by up to a quarter, or by 0.04 × 10²¹ V/m² where it is small."]}, "run_times": {"this_property": ["r²SCAN single point with electric field gradients (4 atoms, 15,000 k-points): 18 s on 16 vCPUs (AMD EPYC).", "r²SCAN single point with electric field gradients (4 atoms, 5,832 k-points): 27 s on 4 vCPUs (AMD EPYC).", "Together these used 6.6 vCPU-minutes."]}}